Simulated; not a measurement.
{"formula": "Ta2VO6", "space_group": "P-31m", "property": "magnetocrystalline anisotropy and orbital moments", "method": {"name": "r²SCAN with spin–orbit coupling, in the projected form, by second variation", "program": "dft", "known_error": "On insulators with first-row d³ or high-spin d⁵ ions in our tests, it missed the measured anisotropy by up to 0.35 meV per magnetic atom. On eight of those in the DFT code, second variation missed by up to 0.13 meV, which was half of that crystal's measured value, and gave the wrong sign for one with a tiny anisotropy. r²SCAN has no unique form for spins that can tilt. On 60 random magnets with small cells, in the DFT code but with older PAW data and coarser k-meshes, the spin–orbit part in its multicollinear form, which we trust less, differed from the projected form's by a median of 21%, and had the other sign for 6. In the projected form, second variation came within 10% of self-consistent runs for 56 of the 58 of those that had both."}, "notes": ["In the calculated order, spins are opposed in all of the V–V pairs at 4.51 Å and in none at 5.21 Å. The real crystal's pattern can be another.", "Spin–orbit coupling is added to the collinear state by second variation. In r²SCAN the spin moments within atomic spheres are V ±2.27 μB. This calculation leaves out the U, so its moments and gap differ from the ground state's. Without spin–orbit coupling, and on a rough k-mesh, the gap is about 1.2 eV.", "With so heavy an element, second variation can be a third off a self-consistent result.", "The anisotropy is for 0 K, and includes the dipolar energy. We haven't tested the orbital moments against measurements.", "The remaining notes are on the crystal's structure and ground state.", "In our tests on oxides, the gap in r²SCAN with a U missed measured ones by 0.5 eV on average, and was about as often too wide as too narrow.", "r²SCAN+U can choose the wrong magnetic order, or give one to a crystal that really has none."], "caution": "The crystal's structure or ground state is in some doubt; see the notes after the results.", "values": {"anisotropy_constant_MJ_per_m3": 0.097, "anisotropy_energy_meV_per_magnetic_atom": 0.064, "easy_axis": "c", "direction_is_clear_of_the_known_error": false, "orbital_moments_μB": {"spins along c": {"V": -0.044}, "spins along [1 −1 0]": {"V": -0.033}}}, "structure": {"cell": {"a": 5.214, "c": 4.507}, "sites": [["Ta", "2c", "1/3", "2/3", 0], ["V", "1b", 0, 0, 0.5], ["O", "6k", 0.3531, 0, 0.2332]], "relaxed_in": "r²SCAN+U (U = 1 eV on V)", "starting_structure": "a calculated one from the Alexandria database"}, "ground_state": {"method": "r²SCAN+U", "program": "dft", "energy_above_hull_meV_per_atom": 88, "magnetic_order": "antiferromagnetic"}, "notes_on_the_results": {"notes": ["The easy axis comes out as c. Spins at right angles to it, along [1 −1 0], cost 0.064 meV per magnetic atom more, so K = 0.097 MJ/m³, to within about 0.001 from the k-points and their smearing. In our tests on insulators semilocal functionals have missed by as much as this K, so which direction is easiest is in some doubt.", "In meV per magnetic atom, the energy along [1 −1 0] less that along c is made of +0.093 from spin–orbit coupling in second variation and −0.028 from the dipolar fields between the atoms (without a sample's shape). Half the change in each element's spin–orbit energy is Ta +0.064, V +0.030, O +0.000. That splits what two elements cause together equally between them, and would add up to the first part if second order were exact.", "Orbital moments are means over a site's atoms, projected on orthogonalised (Löwdin) atomic orbitals, in second variation, and positive where parallel to the atom's spin.", "The dipolar part is summed over the spin density of the run without spin–orbit coupling. It leaves out each atom's field on itself, taking an atom to be all the points that lie nearest to it. With touching spheres as the atoms, it would be −0.026 meV per magnetic atom, in place of −0.028.", "In its projected form, r²SCAN sees the spin density only along the direction that is being tested, so a tilt of the spins away from that direction has no exchange field.", "The finest k-mesh has 384 points, with a smearing of 0.05 eV. The directions are compared by their free energies at that smearing. The PAW data and the cutoff, of 594 eV, are the defaults of the DFT code.", "The remaining notes are on the crystal's structure and ground state.", "The crystal lies 88 meV per atom above another structure of this formula, a measured one (COD 1001151) in space group P4_2/mnm."]}, "run_times": {"this_property": ["r²SCAN single point (18 atoms, 48 k-points, spin-polarised): 19 s on 4 vCPUs (Intel Xeon).", "NumPy and SciPy, dipolar sum over the spin density: 12 s on 4 vCPUs (Intel Xeon).", "r²SCAN single point with force-theorem magnetic anisotropy, continued from the converged state (18 atoms, 48 k-points, 384-point k-mesh for the non-self-consistent bands, spin-polarised): 2.5 min on 4 vCPUs (Intel Xeon).", "Together these used 12 vCPU-minutes."]}}